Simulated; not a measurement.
{"formula": "La4PdTe3", "space_group": "P2/c", "property": "Bader charges", "method": {"name": "r²SCAN+rVV10, with Bader's analysis of the density", "program": "our DFT code", "known_error": "In our tests on over 100 crystals, our DFT code's and VASP's mean charges of an element differed by 0.01 e in the median, and by about 0.3 e at most, in perchlorates, where our DFT code's match a calculation with all the electrons."}, "notes": ["Sites are numbered by element in the order of the structure's list, and are given only where an element's atoms differ by 0.05 e or more.", "A Bader charge is not an oxidation state: in a salt it's usually smaller, and in an alloy it also counts how the atoms share the space.", "Our own script averages the atoms' charges, and gives any maximum of the density on a bond between two like atoms of a non-metal or metalloid to those atoms.", "Electrons between the atoms, as in an electride, count as an atom's unless the density has a maximum there.", "The values leave out spin–orbit coupling."], "structure": {"cell": {"a": 7.93, "b": 9.069, "c": 7.664, "beta": 108.94}, "sites": [["La", "4g", 0.2242, 0.1158, 0.0118], ["La", "4g", 0.2421, 0.3642, 0.4913], ["Pd", "2e", 0, 0.1242, 0.25], ["Te", "2e", 0, 0.6239, 0.25], ["Te", "2f", 0.5, 0.379, 0.25], ["Te", "2f", 0.5, 0.8749, 0.25]], "relaxed_in": "r²SCAN+rVV10", "starting_structure": "a calculated one from the Alexandria database"}, "values": {"mean_charges_e": {"La": 1.51, "Pd": -1.86, "Te": -1.4}, "charges_of_unlike_sites_e": {"Te1": -1.43, "Te2": -1.37, "Te3": -1.39}, "mean_basin_volumes_Å3": {"La": 24.5, "Pd": 36.2, "Te": 42.2}}, "ground_state": {"method": "r²SCAN+rVV10", "program": "our DFT code", "energy_above_hull_meV_per_atom": 46, "magnetic_order": "none"}, "run_times": {"this_property": ["Our DFT code, r²SCAN+rVV10 single point with Bader charges (16 atoms, 180 k-points): 64 s on 16 vCPUs (Intel Xeon)."]}}